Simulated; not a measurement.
{"formula": "Sc2Ag2C", "space_group": "R-3m", "property": "orbital make-up of the electronic states", "method": {"name": "r²SCAN, with Löwdin's projections of the states", "program": "our DFT code", "known_error": "In our tests on 61 crystals, our DFT code and VASP agreed within 0.05 eV on a centre and 1 point on a share nine times in ten, but another choice of orbitals often changes a share by 10 to 60% of itself, and typically moves a centre by 0.1 eV, or by 0.3 for an early metal's d and 0.7 for a metal's p."}, "notes": ["Our DFT code projects the states on free atoms' orbitals, made orthogonal by Löwdin's method, and our own script averages over energy, so counts and shares are approximate.", "A shell's centre is the mean energy of the middle 80% of its filled states, over all its element's atoms, and its marks are the means around their 10% and 90% points. Its count includes its share of the bonds, so a formally empty shell has one too.", "Energies are from the Fermi level, and states are counted down to −12 eV, or −17 for Sc 3d and C 2p. A shell may have gaps between its marks, so its centre is a mean and needn't be a level. Weight in a distant band can pull a mark far out, and the centre too.", "Densities of states are of both spins, and are converged to about 5%, except beside narrow peaks and in dips. Those at the Fermi level are averaged over about 0.1 eV, so beside a steep edge they take in its tail.", "The rest of the states lies in shells that aren't named, such as most elements' outer s, or in no orbital, as between the atoms. Most metals' empty p shells aren't projected on, so their neighbours' counts and shares take in part of that weight.", "The d shell of Sc is wide enough to take in part of the neighbours' states, so its weight in the filled states and at the Fermi level can be too high."], "structure": {"cell": {"a": 3.293, "c": 27.624}, "sites": [["Sc", "6c", 0, 0, 0.3779], ["Ag", "6c", 0, 0, 0.1285], ["C", "3a", 0, 0, 0]], "relaxed_in": "r²SCAN", "starting_structure": "a calculated one from the Alexandria database"}, "values": {"filled_shells": {"Sc 3d": {"electrons_per_atom": 1.8, "centre_eV": null, "lower_mark_eV": null, "upper_mark_eV": -0.4}, "Ag 4d": {"electrons_per_atom": 9.8, "centre_eV": -4.73, "lower_mark_eV": -5.6, "upper_mark_eV": -3.8}, "C 2p": {"electrons_per_atom": 3.5, "centre_eV": -2.48, "lower_mark_eV": -3.8, "upper_mark_eV": -1.6}}, "states_at_the_fermi_level_per_eV_per_atom": 0.4, "mean_states_per_eV_per_atom_in_ranges_from_the_fermi_level": {"−1.5 to 0 eV": 0.29, "−0.3 to 0 eV": 0.37, "0 to 0.3 eV": 0.43, "0 to 1.5 eV": 0.52}, "shares_at_the_fermi_level_percent": {"Sc 3d": 65, "Ag 4d": 4, "C 2p": 2, "the rest": 30}, "states_at_the_fermi_level_per_eV_per_atom_of_its_element": {"Sc 3d": 0.65, "Ag 4d": 0.037, "C 2p": 0.033}}, "ground_state": {"method": "r²SCAN", "program": "our DFT code", "energy_above_hull_meV_per_atom": 67, "magnetic_order": "none"}, "notes_on_the_results": {"notes": ["Part of Sc 3d lies far down, among the s bands, which pull its lower mark down to −7.1 eV, and can pull its centre too, which comes out at −2.37 eV, so neither is given as a value.", "Within 1.5 eV of the Fermi level the density of states, per eV and atom and averaged over about 0.1 eV, is highest (0.77) at +0.55 eV. It stays above half of that from −0.08 to +1.28 eV. Within 1.5 eV of the Fermi level it is lowest (0.22) at +1.45 eV."]}, "run_times": {"this_property": ["Our DFT code, r²SCAN single point with density of states (5 atoms, 12×12×12 k-mesh, 23×23×23 k-mesh for the density of states): 16 s on 16 vCPUs (AMD EPYC)."]}}